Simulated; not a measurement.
{"formula": "RuGa", "space_group": "Pm-3m", "property": "relaxed structure and ground state", "method": {"name": "SCAN", "program": "VASP 6.6.1", "in_general": "The crystal is relaxed with density functional theory in VASP, a plane-wave PAW code, using SCAN, a meta-GGA functional, with spin. DFT starts from a learned potential's guess (PET-MAD or PET-OMat) where that lies near the starting structure, and from the starting structure too where the guess goes far. A few collinear magnetic orders are tried wherever a moment survives, and the relaxation keeps the starting symmetry unless such an order lowers it. All this is at 0 K, for perfectly ordered crystals, without zero-point energy, spin–orbit coupling, a Hubbard U or long-range dispersion forces. VASP gives the energies, forces and stresses, and our own optimiser moves the atoms and the cell, with the stress corrected for the finite cutoff."}, "values": {"volume_Å3_per_atom": 13.31, "density_g_per_cm3": 10.66, "formation_energy_eV_per_atom": -0.307, "band_gap_eV": 0.0, "magnetic_order": "none"}, "structure": {"cell": {"a": 2.986}, "sites": [["Ru", "1a", 0, 0, 0], ["Ga", "1b", 0.5, 0.5, 0.5]], "relaxed_in": "SCAN", "starting_structure": "a measured one from the Crystallography Open Database", "before_relaxation": {"space_group": "Pm-3m", "cell": {"a": 3.01}, "sites": [["Ru", "1a", 0, 0, 0], ["Ga", "1b", 0.5, 0.5, 0.5]]}}, "measured": ["Measured at an unlisted temperature: a = 3.010 Å (Monatshefte für Chemie 94, 838, 1963; COD 1523920). The relaxed volume is 2.4% smaller."], "notes_on_the_results": {"notes": ["Relaxed RuGa: space group Pm-3m, 2 atoms in the primitive cell, 13.31 Å³ per atom, 10.66 g/cm³", "Neighbours: Ru has 8 Ga at 2.59 Å and 6 Ru at 2.99 Å. Ga has 8 Ru at 2.59 Å and 6 Ga at 2.99 Å.", "Formation energy: −0.307 eV per atom, from hcp Ru (space group P6_3/mmc) and α-Ga (space group Cmce).", "Magnetism: no moments.", "This is the lowest state found from two collinear starts. On the structure relaxed from parallel spins, rougher runs with fewer k-points give the states these energies in meV per Ru: no moments, 0; parallel (0.2 μB on Ru), +0.6.", "Band gap (SCAN): none, so it is a metal. The density of states at the Fermi level, averaged over about 0.1 eV, is 0.84 per eV per atom."]}, "run_times": {"this_calculation": ["VASP, SCAN single point, 3 runs (2 atoms, light settings): from 43 s (1,458 k-points) to 13 min (1,458 k-points, spin-polarised) on 4 vCPUs (Intel Xeon), summing to 16 min.", "The learned potential PET-OMat, finite-difference Hessian to precondition DFT's relaxation, 5 runs (2 atoms): 9 to 11 s each on 4 vCPUs (AMD EPYC), summing to 50 s.", "VASP, SCAN relaxation, 3 runs (2 atoms, 3 steps): from 3.0 min (4,394 k-points) to 26 min (13×13×13 k-mesh, spin-polarised) on 4 vCPUs (Intel Xeon), summing to 47 min.", "VASP, SCAN relaxation, 2 runs (2 atoms, 4,394 k-points, spin-polarised): 11 min (10 steps) and 23 min (3 steps) on 16 vCPUs (Intel Xeon).", "VASP, SCAN single point with band energies (2 atoms, 1,458 k-points, bands at 146 k-points): 3.1 min on 4 vCPUs (Intel Xeon).", "Together these used 13 vCPU-hours."]}}